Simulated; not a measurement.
{"formula": "ScZr4", "space_group": "Imma", "property": "optical response and colour of a metal", "method": {"name": "r²SCAN", "program": "dft", "known_error": "In our tests on 21 metals, its reflectance near 633 nm missed the measured one by 4 percentage points in the median, but by 19 to 28 in copper, TiN and AuAl₂, and in an earlier test by 38 in VN."}, "notes": ["The spectrum is that of independent particles, without local fields or spin–orbit coupling. The free electrons' damping isn't calculated, but taken as 0.1 eV. The transitions between bands are smeared by 0.1 eV, and their lifetimes, which would smooth peaks and dips, are left out.", "A reflectance is a flat surface's at normal incidence, and the colour is that of its mirror reflection in daylight. They and ε are means over polarisations. The film is free-standing and has that mean ε, and the sunlight is AM1.5G. The sphere is far smaller than the wavelength, and a value for a range is a mean over photon energy.", "The lowest plasmon is taken as the first energy at which ε₁ rises through zero with an ε₂ under 2, or under 5 if that zero is sharp. The strongest peak of energy loss can lie far higher. Over 8 eV ε₁ often grazes zero, so the plasmon can be many eV wide, and another zero could have counted. Its energy hasn't been tested against measurement."], "structure": {"cell": {"a": 4.957, "b": 6.336, "c": 14.893}, "sites": [["Sc", "4e", 0, 0.25, 0.3921], ["Zr", "4a", 0, 0, 0], ["Zr", "4e", 0, 0.25, 0.604], ["Zr", "8h", 0, 0.0042, 0.7978]], "relaxed_in": "r²SCAN", "starting_structure": "a calculated one from the Alexandria database"}, "values": {"unscreened_plasma_energy_of_free_electrons_eV": 2.83, "least_unscreened_plasma_energy_over_polarisations_eV": 1.91, "polarisation_of_plasmon_and_onset": "along b", "lowest_plasmon_eV": 8.47, "interband_onset_eV": null, "reflectance_percent": {"450 nm": 57, "550 nm": 55, "633 nm": 55, "650 nm": 55}, "permittivity_at_633_nm": {"ε1": 0.74, "ε2": 22}, "interband_ε2": {"0.5 eV": 95, "0.75 eV": 58, "1 eV": 37, "1.25 eV": 28, "1.5 eV": 28, "2 eV": 22, "3 eV": 16, "5 eV": 7.4}, "colour_CIELAB": {"L*": 79, "a*": 0, "b*": -1, "C*": 1}, "sunlight_absorbed_by_an_opaque_piece_percent": 40, "daylight_through_a_10_nm_film_percent": 20, "width_of_hyperbolic_range_eV": 0.0, "absorption_of_a_small_sphere_in_water_um2_per_um3": {"400 to 700 nm": 13, "700 to 1350 nm": 5.1}, "mean_interband_ε2_from_800_to_2500_nm": 45}, "ground_state": {"method": "r²SCAN", "program": "dft", "energy_above_hull_meV_per_atom": 50, "magnetic_order": "none"}, "notes_on_the_results": {"notes": ["The free electrons' plasma energy is 2.83 eV (2.8 along a, 3.5 along b and 1.9 along c). The plasmon is given for light polarised along b, where the crystal conducts best. That polarisation's ε₁ first rises through zero at 1.32 eV, but with an ε₂ of 19 that is too damped to count as a plasmon. The lowest zero that is sharp, or has little loss, is the plasmon at 8.47 eV.", "For light polarised along b, the ε₂ of the transitions between bands is already over 1 at 0.3 eV, the lowest energy that is looked at, so no onset is given. A clear window, in which it stays under 1 just above the plasmon, is looked for only where the plasmon lies under 5 eV.", "At 633 nm, by axis, ε is −1.7 + 22i along a, 3.4 + 24i along b and 0.53 + 22i along c. Depending on the polarisation, it reflects 56% along a, 54% along b and 55% along c, a contrast of 2 points.", "The absorption of a small sphere of it in water has no strong, clear peak between 0.5 and 5 eV, but rises to 71 μm² per μm³ by 5 eV. The sphere's plasmon needs ε₁ near −3.5 and a small ε₂.", "From 1.18 eV to 2.55 eV, ε₁ is negative for one polarisation and positive for another, and that is the widest of several such stretches. But to count as hyperbolic it has to be larger in size than ε₂ in both, and no such range is 0.05 eV wide. Within that stretch it comes nearest at 1.68 eV, where ε is −6.1 + 25i along a, 6.3 + 21i along b and −6.1 + 26i along c."]}, "run_times": {"this_property": ["r²SCAN single point with independent-particle optics (10 atoms, 240 k-points, 120-point k-mesh for the optics, 177 bands, k·p interpolation between the k-points): 1.8 min on 4 vCPUs (AMD EPYC)."]}}